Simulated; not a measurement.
{"formula": "GeAsTe3", "space_group": "P-31m", "property": "vacancy", "of": {"defect": "As vacancy", "charge": 0}, "method": {"name": "r²SCAN+rVV10 supercell, relaxed in a fixed cell", "program": "dft", "known_error": "In 25 pure metals the vacancy's energy was 0.3 eV from the measured one on average and up to 1.1 eV off, and five vacancies other than O's in compounds with a gap were 0.2 to 1.1 eV too low; no alloy or metallic compound was checked, and of magnetic compounds only two oxides, whose O vacancies were 0.3 and 0.9 eV too high."}, "notes": ["It is in a supercell of 60 atoms that repeats every 12.2 Å.", "In the compound the chemical potential of As is at most its element's, and wherever it is lower, the vacancy costs less by as much.", "This functional tends to spread holes that may really be localised, with a distortion and a deep level, and no starting structure was made to localise a single one.", "Only the neutral defect was calculated, though in a crystal with a gap a charged one may cost less.", "The values leave out spin–orbit coupling."], "caution": "The crystal's structure or ground state is in some doubt; see the notes after the results.", "values": {"formation_energy_with_its_atom_put_in_its_element_eV": 1.11, "the_same_with_no_atom_moved_eV": 1.41, "element_as": "grey As (space group R-3m)", "change_of_net_moment_muB": null}, "structure": {"cell": {"a": 7.033, "c": 7.112}, "sites": [["Ge", "2e", 0, 0, 0.1668], ["As", "2c", "1/3", "2/3", 0], ["Te", "6k", 0.355, 0, 0.2624]], "relaxed_in": "r²SCAN+rVV10", "starting_structure": "a guess, made by putting other elements into another crystal's structure, and relaxing or resizing it with learned potentials"}, "ground_state": {"method": "r²SCAN+rVV10", "program": "dft", "energy_above_hull_meV_per_atom": 15, "magnetic_order": "none"}, "notes_on_the_results": {"notes": ["Relaxing moves the nearest atoms: 6 Te by 0.04 Å inwards.", "It has no moment in this cell, where both spins share an odd number of electrons equally, though a lone vacancy would have at least one unpaired. The crystal's gap in r²SCAN+rVV10 is 0.42 eV, and the vacancy leaves 3.0 holes in the valence band or near it. Its filled levels lie in the valence band or near it, so any electrons that it frees lie that low, which doesn't rule out a deep donor. Electrons or holes crowd the band of so small a cell, and an estimate of that, 0.25 eV, has been taken off the energy. Even so, the vacancy's energy can lie 0.5 eV from a lone one's.", "A learned potential (PET-OMat) gave DFT its first guess. It also pushed the atoms around this vacancy to look for other minima, and the lowest that it reached in that way led DFT to a higher form. Also relaxed: the same site from a pushed guess, 0.15 eV higher, but 0.06 eV lower without our estimates for crowded bands (its largest move is Te's 0.91 Å and its shortest new contact is Te–Te at 2.80 Å).", "The remaining notes are on the crystal's structure and ground state.", "In r²SCAN+rVV10, a gap as narrow as this crystal's is often half the real one, or less."]}, "run_times": {"this_property": ["The learned potential PET-OMat, relaxations of a supercell with a vacancy (59 atoms, 1 defect position): 29 s on 16 vCPUs (AMD EPYC).", "r²SCAN+rVV10 relaxation in a fixed cell, 3 runs (9 k-points): from 31 s (59 atoms, 8 steps) to 63 s (60 atoms, 6 steps) on 16 vCPUs, summing to 2.5 min.", "r²SCAN+rVV10 single point, 7 runs (59 atoms): from 24 s (9 k-points) to 1.9 min (3×3×3 k-mesh) on 16 vCPUs, summing to 8.2 min.", "r²SCAN+rVV10 single point, 2 runs (10 atoms): 22 s (162 k-points) and 29 s (54 k-points) on 4 vCPUs (Intel Xeon).", "Together these used 3.0 vCPU-hours.", "Its runs, timed or not, include those on the perfect crystal, but not any shared ones behind its element's energy."]}}